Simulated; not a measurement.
{"formula": "Mn2AlSi", "space_group": "I4/mmm", "property": "phonon-limited electrical resistivity", "method": {"name": "An attempt at harmonic phonons and their coupling to each spin's electrons by linear response in PBEsol, without spin–orbit coupling", "program": "dft", "known_error": "It leaves out magnons and disorder of the spins, and in our tests it gave 0.24 to 0.79 times the measured resistivities of seven magnets that are ordered at 300 K, and Fe's current a polarisation of 21%, against 77% measured in a film (arXiv:2412.20531)."}, "notes": ["It's in PBEsol since we don't run r²SCAN's linear response on magnets.", "The remaining notes are on the crystal's structure and ground state.", "r²SCAN can give a metal moments that are too large, or that the real one lacks, and can choose the wrong order."], "caution": "Some of these results are doubtful; see the notes after them.", "values": {"resistivity_300K_microohm_cm": null}, "structure": {"cell": {"a": 3.781, "c": 7.2}, "sites": [["Mn", "4d", 0, 0.5, 0.25], ["Al", "2a", 0, 0, 0], ["Si", "2b", 0, 0, 0.5]], "relaxed_in": "r²SCAN", "starting_structure": "a calculated one from the Alexandria database"}, "ground_state": {"method": "r²SCAN", "program": "dft", "energy_above_hull_meV_per_atom": 33, "magnetic_order": "antiferromagnetic"}, "notes_on_the_results": {"notes": ["No value is given. PBEsol loses or turns 53% of its moments, so the response would be of another state than the ground state's. Either state may be the real one.", "PBEsol relaxes it to a rather different crystal. In PBEsol it has an imaginary harmonic phonon, of 18.9i meV at Γ, as folded into the magnetic cell's zone. In this magnetic order the crystal may distort, or be held by its atoms' own motion, or the functional may be wrong. In that phonon, Si has 78% of the atoms' mean square displacement and Al 22%. That displacement is 100% along c. Of the mean square motion between Si and its nearest neighbours (Mn), 38% is along the bonds and the rest across them. The run stops at the first phonon past about 2.5i meV, so any that it hadn't reached may be more strongly imaginary.", "The run wasn't on the structure given, but on the one to which it relaxes again in PBEsol."]}, "run_times": {"this_property": ["PBEsol single point, 2 runs (8 atoms, spin-polarised): 7 s (100 k-points) and 10 s (968 k-points) on 4 vCPUs (Intel Xeon).", "PBEsol relaxation, 2 runs (8 atoms, spin-polarised): 14 s (384 k-points, 10 steps) and 16 s (392 k-points, 7 steps) on 4 vCPUs (Intel Xeon).", "PBEsol DFPT electron–phonon coupling with its ground state and Boltzmann resistivity, stopped early after an imaginary phonon (8 atoms, 486 k-points, 18-point q-mesh, spin-polarised): 55 s on 60 vCPUs (Intel Xeon).", "Together these used 58 vCPU-minutes."]}}